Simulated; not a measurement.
{"formula": "Ba3SrZn2W2O12", "space_group": "R3m", "property": "effective masses", "method": {"name": "r²SCAN without spin–orbit coupling or phonons, as the bare bands' conductivity masses, averaged over each edge's carriers at 300 K", "program": "The DFT code and BoltzTraP2 26.3.1", "known_error": "In our tests against HSE06 with spin–orbit coupling, r²SCAN's mean masses were 8% off for the electrons of 12 semiconductors and 13% off for the holes of nine, which were mostly too light."}, "notes": ["A carrier's mass is the harmonic mean over directions.", "The distance to the next band is the least at one k-point, among the states within 0.1 eV of the edge.", "Spin–orbit coupling on its heavy atoms can change the masses markedly.", "The calculated cell is nearly 2 copies of a smaller one. That folds the bands, so the next band can be the same one, brought from another wavevector.", "The remaining notes are on the crystal's structure and ground state.", "In a wide-gap oxide of Ti, V, Nb, Ta, Mo or W, the gap in r²SCAN is typically 0 to 15% below the measured edge of absorption, by our tests."], "structure": {"cell": {"a": 5.716, "c": 27.984}, "sites": [["Ba", "3a", 0, 0, 0], ["Ba", "3a", 0, 0, 0.2499], ["Ba", "3a", 0, 0, 0.4997], ["Sr", "3a", 0, 0, 0.7498], ["Zn", "3a", 0, 0, 0.1246], ["Zn", "3a", 0, 0, 0.6251], ["W", "3a", 0, 0, 0.3756], ["W", "3a", 0, 0, 0.8739], ["O", "9b", 0.1576, 0.8424, 0.8339], ["O", "9b", 0.1599, 0.8401, 0.3362], ["O", "9b", 0.1745, 0.8255, 0.0816], ["O", "9b", 0.1748, 0.8252, 0.5806]], "relaxed_in": "r²SCAN", "starting_structure": "a calculated one from the Materials Project"}, "values": {"electron_mass_mₑ": 1.7, "electron_density_of_states_mass_mₑ": 3.8, "effective_density_of_conduction_states_at_300_K_per_cm3": 1.9e+20, "distance_to_the_next_conduction_band_eV": 0.21, "hole_mass_mₑ": 0.93, "hole_masses_by_direction_mₑ": {"in the ab plane": 0.93, "along c": 0.94}, "hole_density_of_states_mass_mₑ": 9.6, "effective_density_of_valence_states_at_300_K_per_cm3": 7.5e+20, "distance_to_the_next_valence_band_eV": 0.0}, "ground_state": {"method": "r²SCAN", "program": "dft", "energy_above_hull_meV_per_atom": 6, "magnetic_order": "none"}, "run_times": {"this_property": ["r²SCAN single point with band energies, 2 runs (20 atoms, 32 k-points): 12 s (bands at 1 k-point) and 26 s (bands at 28 k-points) on 4 vCPUs (AMD EPYC).", "r²SCAN single point with band energies, 5 runs (20 atoms, 32 k-points): from 27 s (bands at 259 k-points) to 91 s (bands at 320 k-points) on 16 vCPUs (AMD EPYC), summing to 3.7 min.", "BoltzTraP2, band interpolation and Boltzmann transport (20 atoms, 16 bands, 608 irreducible k-points): 27 s on 4 vCPUs (AMD EPYC).", "Together these used 64 vCPU-minutes."]}}